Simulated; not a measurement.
{"formula": "C20H10Cl2N2O2", "space_group": "P-1", "property": "spin–orbit splittings at the band edges", "method": {"name": "r²SCAN with spin–orbit coupling", "program": "dft", "known_error": "In our tests on 11 semiconductors with no atom heavier than tellurium, r²SCAN's split-off energies were typically 5% under the measured ones (in Carrier and Wei, arXiv:cond-mat/0403409), while its gaps are usually too narrow, and its spin splittings have had only one test against measurement (Sakano et al., arXiv:1205.3005)."}, "notes": ["The bands, and so the gap, were made self-consistent with spin–orbit coupling, with no atom moved.", "The crystal has an inversion, which with time reversal keeps every level twofold, so no band's spins are split.", "Coordinates of k are in the reciprocal axes of the conventional cell."], "caution": "The crystal's structure or ground state is in some doubt; see the notes after the results.", "structure": {"cell": {"a": 3.732, "b": 5.75, "c": 16.685, "alpha": 84.47, "beta": 83.89, "gamma": 90.22}, "sites": [["C", "2i", 0.0182, 0.4104, 0.2245], ["C", "2i", 0.0617, 0.3178, 0.3039], ["C", "2i", 0.0581, 0.5663, 0.6303], ["C", "2i", 0.0717, 0.3959, 0.076], ["C", "2i", 0.1071, 0.3868, 0.9307], ["C", "2i", 0.1529, 0.2896, 0.1553], ["C", "2i", 0.1554, 0.3726, 0.7871], ["C", "2i", 0.1739, 0.2861, 0.0068], ["C", "2i", 0.2212, 0.3488, 0.6442], ["C", "2i", 0.2704, 0.25, 0.7204], ["H", "2i", 0.0257, 0.6383, 0.5692], ["H", "2i", 0.1922, 0.1508, 0.3126], ["H", "2i", 0.3094, 0.1203, 0.0134], ["H", "2i", 0.3505, 0.1259, 0.8674], ["H", "2i", 0.4003, 0.0835, 0.7305], ["O", "2i", 0.3312, 0.1075, 0.1621], ["N", "2i", 0.2135, 0.2793, 0.8627], ["Cl", "2i", 0.3731, 0.2, 0.5618]], "relaxed_in": "r²SCAN+rVV10", "starting_structure": "a measured one from the Crystallography Open Database"}, "values": {"r²SCAN_gap_without_the_coupling_eV": 1.49, "r²SCAN_gap_with_the_coupling_eV": 1.49, "valence_top_at": "near k = (−0.31, 0.04, 0.17)", "conduction_bottom_at": "zone-boundary point k = (0.5, −0.5, 0)", "valence_spin_splitting_meV": 0, "valence_spin_splitting_coefficient_α_eV_Å": 0, "conduction_spin_splitting_meV": 0, "conduction_spin_splitting_coefficient_α_eV_Å": 0}, "ground_state": {"method": "r²SCAN+rVV10", "program": "dft", "energy_above_hull_meV_per_atom": 244, "magnetic_order": "none"}, "notes_on_the_results": {"notes": ["Without the coupling, neither edge is a threefold level that lies clear of the other bands, so no split-off energy is given.", "The remaining notes are on the crystal's structure and ground state.", "In our tests on crystals of molecules, so narrow a gap in r²SCAN+rVV10 was typically 25 to 40% narrower than HSE06's, which may itself be too narrow."]}, "run_times": {"this_property": ["r²SCAN single point, 2 runs (36 atoms): 5 s (30 k-points) and 18 s (120 k-points) on 16 vCPUs.", "r²SCAN single point with band energies, 3 runs (36 atoms, 30 k-points): from 6 s (bands at 30 k-points) to 13 s (bands at 38 k-points) on 16 vCPUs, summing to 28 s.", "r²SCAN+SOC single point with band energies (36 atoms, 30 k-points, with a search for the band edges over many further k-points): 20 s on 16 vCPUs (AMD EPYC).", "Together these used 19 vCPU-minutes."]}}